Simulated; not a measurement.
{"formula": "Na4CoAuO5", "space_group": "Cmcm", "property": "infrared spectrum", "method": {"name": "r²SCAN+U (U = 2.3 eV on Co), from the harmonic vibrations at Γ and the Born charges, with those charges from Berry phases, and with the electronic permittivity in HSE06", "program": "dft", "known_error": "In our tests of r²SCAN on 200 measured infrared and Raman lines of 41 crystals, half of the frequencies were within 1.6% and nine in ten within 7%, soft ones worst, but no intensity was compared with a measurement; none of those tests was on a magnet."}, "notes": ["In our tests HSE06's electronic permittivity was 5% below the measured one in MnO, and 7 to 25% below PBEsol+U's in four oxides.", "By symmetry, the optical modes are 8Ag + 9B1g + 6B2g + 7B3g, seen in Raman spectra alone; 9B1u + 10B2u + 8B3u, seen in infrared spectra alone; and 6Au, seen in neither.", "Only a few kinds of bond are examined in naming a mode's motion, so it may also stretch others.", "The lines are at their harmonic, transverse frequencies, and a negative one is imaginary. Stability away from Γ wasn't calculated. Intensities are areas, averaged over directions and for a mole of the formula as it's written. A relative one has the largest as 100, and is null where symmetry forbids the line. Brackets give the direction of the field that is absorbed. Only the main shares of the kinetic energy are given.", "The values leave out spin–orbit coupling.", "The remaining notes are on the crystal's structure and ground state.", "In our tests on oxides, the gap in r²SCAN with a U missed measured ones by 0.5 eV on average, and was about as often too wide as too narrow.", "r²SCAN+U can choose the wrong magnetic order, or give one to a crystal that really has none."], "caution": "Some of these results are doubtful; see the notes after them.", "values": {"infrared_active_lines": 27, "strongest_line_cm-1": 558, "its_intensity_km_per_mol": 608, "total_intensity_km_per_mol": 3858, "highest_polar_longitudinal_frequency_cm-1": 769, "lines": [{"frequency_cm-1": -8, "symmetry": "B1u (∥ c)", "relative_intensity": 22, "raman_active": false, "kinetic_energy": "O 59%, Na 20%, Au 18%"}, {"frequency_cm-1": 61, "symmetry": "B1g", "relative_intensity": null, "raman_active": true, "kinetic_energy": "Na 56%, O 28%, Co 15%"}, {"frequency_cm-1": 69, "symmetry": "Au", "relative_intensity": null, "raman_active": false, "kinetic_energy": "Au 69%, Na 16%"}, {"frequency_cm-1": 86, "symmetry": "B3g", "relative_intensity": null, "raman_active": true, "kinetic_energy": "O 75%, Na 17%"}, {"frequency_cm-1": 87, "symmetry": "B1u (∥ c)", "relative_intensity": 7, "raman_active": false, "kinetic_energy": "Au 61%, Na 25%"}, {"frequency_cm-1": 118, "symmetry": "B2u (∥ b)", "relative_intensity": 0, "raman_active": false, "kinetic_energy": "Au 81%"}, {"frequency_cm-1": 126, "symmetry": "Ag", "relative_intensity": null, "raman_active": true, "kinetic_energy": "Na 40%, Co 35%, O 25%", "motion": "shifts CoO₅ groups"}, {"frequency_cm-1": 153, "symmetry": "B2g", "relative_intensity": null, "raman_active": true, "kinetic_energy": "Na 93%"}, {"frequency_cm-1": 154, "symmetry": "B3u (∥ a)", "relative_intensity": 0, "raman_active": false, "kinetic_energy": "Na 49%, Au 18%, O 18%"}, {"frequency_cm-1": 162, "symmetry": "Au", "relative_intensity": null, "raman_active": false, "kinetic_energy": "Na 84%"}, {"frequency_cm-1": 163, "symmetry": "B1u (∥ c)", "relative_intensity": 3, "raman_active": false, "kinetic_energy": "Na 44%, Au 30%, O 26%"}, {"frequency_cm-1": 165, "symmetry": "B1g", "relative_intensity": null, "raman_active": true, "kinetic_energy": "Na 74%, Co 23%"}, {"frequency_cm-1": 170, "symmetry": "B2u (∥ b)", "relative_intensity": 0, "raman_active": false, "kinetic_energy": "Na 93%"}, {"frequency_cm-1": 175, "symmetry": "B2g", "relative_intensity": null, "raman_active": true, "kinetic_energy": "Na 100%"}, {"frequency_cm-1": 176, "symmetry": "B1u (∥ c)", "relative_intensity": 0, "raman_active": false, "kinetic_energy": "Na 72%"}, {"frequency_cm-1": 177, "symmetry": "B2u (∥ b)", "relative_intensity": 9, "raman_active": false, "kinetic_energy": "Au 48%, Na 44%"}, {"frequency_cm-1": 180, "symmetry": "B3g", "relative_intensity": null, "raman_active": true, "kinetic_energy": "Na 60%, O 40%"}, {"frequency_cm-1": 182, "symmetry": "B3u (∥ a)", "relative_intensity": 15, "raman_active": false, "kinetic_energy": "Na 71%, Au 23%"}, {"frequency_cm-1": 197, "symmetry": "Au", "relative_intensity": null, "raman_active": false, "kinetic_energy": "Na 93%"}, {"frequency_cm-1": 204, "symmetry": "B2u (∥ b)", "relative_intensity": 1, "raman_active": false, "kinetic_energy": "Na 95%"}, {"frequency_cm-1": 206, "symmetry": "Ag", "relative_intensity": null, "raman_active": true, "kinetic_energy": "Na 94%"}, {"frequency_cm-1": 211, "symmetry": "B2g", "relative_intensity": null, "raman_active": true, "kinetic_energy": "O 53%, Na 47%"}, {"frequency_cm-1": 215, "symmetry": "B3g", "relative_intensity": null, "raman_active": true, "kinetic_energy": "Co 46%, Na 33%, O 22%"}, {"frequency_cm-1": 217, "symmetry": "B1g", "relative_intensity": null, "raman_active": true, "kinetic_energy": "Na 74%"}, {"frequency_cm-1": 224, "symmetry": "B1u (∥ c)", "relative_intensity": 0, "raman_active": false, "kinetic_energy": "Na 68%, Co 20%"}, {"frequency_cm-1": 227, "symmetry": "Ag", "relative_intensity": null, "raman_active": true, "kinetic_energy": "Na 97%"}, {"frequency_cm-1": 228, "symmetry": "B2u (∥ b)", "relative_intensity": 0, "raman_active": false, "kinetic_energy": "Na 93%"}, {"frequency_cm-1": 235, "symmetry": "B3u (∥ a)", "relative_intensity": 3, "raman_active": false, "kinetic_energy": "Na 67%, Co 19%"}, {"frequency_cm-1": 236, "symmetry": "B3g", "relative_intensity": null, "raman_active": true, "kinetic_energy": "Na 77%"}, {"frequency_cm-1": 237, "symmetry": "B1g", "relative_intensity": null, "raman_active": true, "kinetic_energy": "Na 66%, O 21%"}, {"frequency_cm-1": 245, "symmetry": "Ag", "relative_intensity": null, "raman_active": true, "kinetic_energy": "Na 66%, Co 25%"}, {"frequency_cm-1": 248, "symmetry": "B3u (∥ a)", "relative_intensity": 33, "raman_active": false, "kinetic_energy": "Na 59%, Co 30%"}, {"frequency_cm-1": 248, "symmetry": "B2u (∥ b)", "relative_intensity": 12, "raman_active": false, "kinetic_energy": "Co 43%, Na 36%"}, {"frequency_cm-1": 254, "symmetry": "B1g", "relative_intensity": null, "raman_active": true, "kinetic_energy": "Na 79%, O 19%"}, {"frequency_cm-1": 278, "symmetry": "B2g", "relative_intensity": null, "raman_active": true, "kinetic_energy": "Na 58%, O 42%"}, {"frequency_cm-1": 283, "symmetry": "Au", "relative_intensity": null, "raman_active": false, "kinetic_energy": "O 94%", "motion": "bends CoO₅ groups"}, {"frequency_cm-1": 287, "symmetry": "B1u (∥ c)", "relative_intensity": 4, "raman_active": false, "kinetic_energy": "Na 39%, Co 31%, O 25%"}, {"frequency_cm-1": 287, "symmetry": "B3u (∥ a)", "relative_intensity": 7, "raman_active": false, "kinetic_energy": "O 68%, Na 22%"}, {"frequency_cm-1": 288, "symmetry": "B1g", "relative_intensity": null, "raman_active": true, "kinetic_energy": "O 63%, Na 24%"}, {"frequency_cm-1": 314, "symmetry": "B1g", "relative_intensity": null, "raman_active": true, "kinetic_energy": "O 73%, Na 27%", "motion": "bends CoO₅ groups"}, {"frequency_cm-1": 320, "symmetry": "Ag", "relative_intensity": null, "raman_active": true, "kinetic_energy": "O 87%", "motion": "bends CoO₅ groups"}, {"frequency_cm-1": 320, "symmetry": "B3g", "relative_intensity": null, "raman_active": true, "kinetic_energy": "O 70%, Co 19%", "motion": "bends CoO₅ groups"}, {"frequency_cm-1": 329, "symmetry": "B2g", "relative_intensity": null, "raman_active": true, "kinetic_energy": "O 98%", "motion": "stretches Co–O antisymmetrically"}, {"frequency_cm-1": 332, "symmetry": "B1u (∥ c)", "relative_intensity": 56, "raman_active": false, "kinetic_energy": "O 64%, Co 23%"}, {"frequency_cm-1": 336, "symmetry": "B3u (∥ a)", "relative_intensity": 3, "raman_active": false, "kinetic_energy": "O 91%", "motion": "bends CoO₅ groups"}, {"frequency_cm-1": 358, "symmetry": "B2u (∥ b)", "relative_intensity": 41, "raman_active": false, "kinetic_energy": "O 84%", "motion": "bends CoO₅ groups"}, {"frequency_cm-1": 391, "symmetry": "B1g", "relative_intensity": null, "raman_active": true, "kinetic_energy": "O 77%, Co 21%", "motion": "stretches Co–O antisymmetrically"}, {"frequency_cm-1": 393, "symmetry": "Au", "relative_intensity": null, "raman_active": false, "kinetic_energy": "O 96%", "motion": "stretches Co–O antisymmetrically"}, {"frequency_cm-1": 431, "symmetry": "B3u (∥ a)", "relative_intensity": 38, "raman_active": false, "kinetic_energy": "O 88%", "motion": "stretches Co–O antisymmetrically"}, {"frequency_cm-1": 450, "symmetry": "B1u (∥ c)", "relative_intensity": 89, "raman_active": false, "kinetic_energy": "O 91%", "motion": "stretches Co–O antisymmetrically"}, {"frequency_cm-1": 495, "symmetry": "B2u (∥ b)", "relative_intensity": 9, "raman_active": false, "kinetic_energy": "O 95%", "motion": "stretches Co–O"}, {"frequency_cm-1": 497, "symmetry": "Ag", "relative_intensity": null, "raman_active": true, "kinetic_energy": "O 95%", "motion": "stretches Co–O"}, {"frequency_cm-1": 497, "symmetry": "B3g", "relative_intensity": null, "raman_active": true, "kinetic_energy": "O 84%", "motion": "stretches Co–O antisymmetrically"}, {"frequency_cm-1": 545, "symmetry": "Au", "relative_intensity": null, "raman_active": false, "kinetic_energy": "O 87%", "motion": "turns CoO₅ groups"}, {"frequency_cm-1": 558, "symmetry": "B1u (∥ c)", "relative_intensity": 100, "raman_active": false, "kinetic_energy": "O 88%", "motion": "bends CoO₅ groups"}, {"frequency_cm-1": 560, "symmetry": "B2g", "relative_intensity": null, "raman_active": true, "kinetic_energy": "O 100%", "motion": "turns CoO₅ groups"}, {"frequency_cm-1": 591, "symmetry": "B1g", "relative_intensity": null, "raman_active": true, "kinetic_energy": "O 100%", "motion": "stretches Au–O"}, {"frequency_cm-1": 591, "symmetry": "B3u (∥ a)", "relative_intensity": 70, "raman_active": false, "kinetic_energy": "O 89%", "motion": "stretches Au–O"}, {"frequency_cm-1": 603, "symmetry": "B3g", "relative_intensity": null, "raman_active": true, "kinetic_energy": "O 97%", "motion": "bends CoO₅ groups"}, {"frequency_cm-1": 612, "symmetry": "Ag", "relative_intensity": null, "raman_active": true, "kinetic_energy": "O 100%", "motion": "bends CoO₅ groups"}, {"frequency_cm-1": 636, "symmetry": "B2u (∥ b)", "relative_intensity": 31, "raman_active": false, "kinetic_energy": "O 89%", "motion": "bends CoO₅ groups"}, {"frequency_cm-1": 726, "symmetry": "B2u (∥ b)", "relative_intensity": 79, "raman_active": false, "kinetic_energy": "O 83%, Co 17%", "motion": "stretches Co–O antisymmetrically"}, {"frequency_cm-1": 727, "symmetry": "Ag", "relative_intensity": null, "raman_active": true, "kinetic_energy": "O 83%, Co 17%", "motion": "stretches Co–O antisymmetrically"}]}, "structure": {"cell": {"a": 9.44, "b": 5.772, "c": 10.445}, "sites": [["Na", "8e", 0.3298, 0, 0], ["Na", "8g", 0.1857, 0.1741, 0.25], ["Co", "4c", 0, 0.7287, 0.25], ["Au", "4a", 0, 0, 0], ["O", "4c", 0, 0.4256, 0.25], ["O", "16h", 0.1399, 0.1529, 0.6169]], "relaxed_in": "r²SCAN+U (U = 2.3 eV on Co)", "starting_structure": "a measured one from the Crystallography Open Database"}, "ground_state": {"method": "r²SCAN+U", "program": "dft", "energy_above_hull_meV_per_atom": 12, "magnetic_order": "antiferromagnetic"}, "notes_on_the_results": {"notes": ["The second strongest line, at 450 cm⁻¹, is 89% as strong as the strongest, so a small error could make them change places.", "The Born charges, as means over directions and each element's atoms, are 1.11 for Na, 2.33 for Co, 1.40 for Au and −1.63 for O. A line's dipole needn't follow from the mean Born charges, since their principal values run from 0.79 to 1.35 for Na, from 1.33 to 3.33 for Co, from −0.30 to 2.97 for Au and from −2.74 to −0.84 for O.", "The lowest vibration at Γ, at 8i cm⁻¹, is too near zero to tell whether the crystal would distort."]}, "run_times": {"this_property": ["r²SCAN+U finite-difference Γ-point phonons with their ground state (22 atoms, 75 k-points, spin-polarised): 20 min on 16 vCPUs (Intel Xeon).", "r²SCAN+U single point with Berry-phase polarisation, 23 runs (22 atoms, 108 k-points, spin-polarised): 20 to 97 s each on 16 vCPUs, summing to 20 min.", "HSE06 single point (22 atoms, 18 k-points, spin-polarised): 4.8 min on 16 vCPUs (Intel Xeon).", "HSE06 DFPT permittivity and Born charges with their ground state (22 atoms, 18 k-points, further k-points of its own for the field's response, spin-polarised): 7.9 min on 32 vCPUs (Intel Xeon).", "Together these used 16 vCPU-hours."]}}